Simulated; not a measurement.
{"formula": "BaAu2GeSe2S2", "space_group": "C2", "property": "band gap", "method": {"name": "HSE06, without phonons or spin–orbit coupling, but for the values that name the coupling", "program": "dft", "known_error": "In our tests on 150 semiconductors to which it gave 1 to 4 eV, HSE06 missed the measured gap by 0.3 eV on average, and was up to about 1 eV too narrow in ionic ones."}, "notes": ["The change that spin–orbit coupling makes to the gap is from HSE06 made self-consistent with it.", "Coordinates of k are in the reciprocal axes of the conventional cell."], "values": {"band_gap_eV": 1.39, "gap_type": "direct", "valence_top_at": "zone-boundary point k = (1, 0, 0)", "conduction_bottom_at": "zone-boundary point k = (1, 0, 0)", "least_direct_gap_eV": 1.39, "band_gap_with_spin_orbit_eV": 1.35, "gap_type_with_spin_orbit": "indirect, but nearly direct", "least_direct_gap_with_spin_orbit_eV": 1.37}, "structure": {"cell": {"a": 11.365, "b": 6.527, "c": 7.835, "beta": 134.06}, "sites": [["Ba", "2a", 0, 0, 0], ["Au", "4c", 0.1785, 0.01, 0.669], ["Ge", "2b", 0, 0.4956, 0.5], ["Se", "4c", 0.1701, 0.7068, 0.8442], ["S", "4c", 0.1604, 0.3089, 0.489]], "relaxed_in": "r²SCAN+rVV10", "starting_structure": "a calculated one from the Open Quantum Materials Database"}, "ground_state": {"method": "r²SCAN+rVV10", "program": "dft", "energy_above_hull_meV_per_atom": 31, "band_gap_eV": 0.9, "band_gap_with_spin_orbit_eV": 0.86, "magnetic_order": "none"}, "notes_on_the_results": {"notes": ["The conduction bands are as low at Γ, to within 0.01 eV."]}, "run_times": {"this_property": ["HSE06 single point with band energies, 2 runs (8 atoms): 12 s (3×3×3 k-mesh, bands at 1 k-point) and 27 s (4×4×4 k-mesh, bands at 2 k-points) on 16 vCPUs (AMD EPYC).", "HSE06+SOC single point with band energies (8 atoms, 3×3×3 k-mesh, bands at 1 k-point): 73 s on 16 vCPUs (AMD EPYC).", "Together these used 30 vCPU-minutes."]}}